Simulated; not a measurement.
{"film": "amorphous In–Ga–Zn oxide (In:Ga:Zn = 1:2:1)", "defect": "one added H", "method": "Plane-wave PAW DFT in VASP 6.6.1, with the potentials In_d, Ga_d_GW, Zn, O and H, at 450 eV, in a periodic amorphous cell of about 72 metal atoms, made self-consistent at the one k-point (¼, ¼, ¼). Each run begins with a rough one in PBEsol, which in a charged cell gives a BRMIX warning, as it starts from neutral atoms. Every run is a single point at a structure that r²SCAN relaxed in our DFT code, in a cell that a learned potential had quenched. A defect's structure is a minimum from a search about one site. It needn't be the lowest there, nor its charge the stable one. The cell has one defect for about 100 O, and a uniform background cancels any charge. Its O are matched to the perfect film's by the least movement, which also names any vacant site, and a distance from the defect is from the nearest of that site and its H. r²SCAN and LAK are meta-GGAs, and HSE06 is a screened hybrid. A shift is a core electron's binding energy, as XPS sees it, less its element's mean in the perfect cell. An initial-state shift has no hole, and is that of the depth of r²SCAN's 1s level, for the metals too. A shift with the hole comes from the cost in total energy of taking an electron from one atom's O 1s, In 3d, Ga 2p or Zn 2p shell and out of the cell, while the valence electrons relax, without spin, and the atoms and the other core electrons are held. That cost less the 1s level's depth is set against its mean over eight O, or two atoms of that metal, drawn at random from the perfect cell, and the difference is added to the initial-state shift. A defect's cell is aligned with the perfect one on the levels of the half of the atoms that lie furthest from the defect. The atoms described are any hydroxyl's O, the nearest metal to any H on metal and, where electrons are trapped, the nearby metal or pair of metals whose spheres gain most s electrons in r²SCAN. Beside an H, those must also match the metals that hold the electrons in our DFT code. If that leaves no O or no metal, the most changed one is added, which is that within 4 Å whose 1s level the defect moves most, up or down. In, Ga and Zn count as bonded to O within 2.65, 2.35 and 2.5 Å, and to H within 2.45, 2.2 and 2.25, and H to O within 1.3.", "film's_making": "The film is modelled by 8 cubic, periodic and stoichiometric cells of 171 atoms, with no surface and no hydrogen of their own. A learned potential cooled each from a melt, at 10 K/ps from 1,900 to 700 K, at no pressure. r²SCAN relaxed the cells to zero pressure, though a cube keeps a shear stress of about 1 GPa, and aged them: it put a vacancy (neutral, and +2) or a proton at each O, or a hydride beside each metal atom, relaxed, undid that and relaxed again, and kept any form that was over 0.04 eV lower with no O–O or metal–metal bond. A wider search can still find lower ones. A sputtered or ALD film isn't made so, and its structure may differ.", "known_errors": "An initial-state shift can have the wrong sign beside a defect: in our first 450 or so defects, r²SCAN's hole added 0.4 to 1.0 eV at a hydroxyl, and took 0.3 to 1.0 eV from a metal with trapped electrons, 0.2 ± 0.1 from a hydride's metal and 0.1 ± 0.2 from an O beside a vacancy. Beside a charged defect that was alone, with no free carriers, the shifts would be roughly 0.2 eV higher for each positive charge and lower for each negative one, which can be 100% of them, and that isn't added. The few drawn atoms leave the zero of the shifts with a hole unsure by about 0.04 eV, or 8% of a shift of 0.5 eV. In five defects' cells, a cutoff of 600 eV or four k-points moved r²SCAN's shifts by at most 0.01 eV, or 2% of their mean size. Between gases, such shifts were within about 5% of those of PySCF with all electrons, though each metal had only two or three gases. No larger cell was tried, and no second code has repeated a film.", "lab_check": "Against hydroxyls' measured O 1s shifts in eight crystalline hydroxides and oxyhydroxides, r²SCAN's were 14% (0.16 eV) off on average, mostly too small, which passes our bar of 25%. LAK's and HSE06's were 12% off. In amorphous InGaZnO₄, ZnGa₂O₄ and ZnAl₂O₄, seven separations of O 1s from a metal's line, less the same in that metal's own oxide, were 92% (0.23 eV) off in r²SCAN, which misses that bar, though the sources themselves scatter by 0.1 to 0.3 eV. The shifts of metal–metal bonds in GaSe and InSe had the right sign and were 33% too small, but are too few for a test. No shift at a vacancy or a hydride was checked.", "series": "XPS shifts: added H atoms in amorphous In–Ga–Zn oxide (In:Ga:Zn = 1:2:1)", "cell": {"name": "cell 7, site 73", "atoms_with_no_defect": "In18 Ga36 Zn18 O99", "side_Å": 12.81, "film's_density_g/cm³": 5.66}, "charge": "+1", "hydrogen_is": "a hydroxyl", "atoms_within_4_Å_of_the_defect_or_described_below,_by_their_numbers_in_this_cell,_xyz_in_Å": "H 171: 0.00 0.00 0.00; O 158: -0.12 0.84 0.53; O 155: -0.33 -1.25 -1.02; Ga 53: -1.99 0.84 0.75; In 14: 0.86 2.34 -0.76; O 107: 2.00 0.42 -1.67; Ga 52: 0.17 -2.76 -0.01; Ga 32: 1.09 -1.10 -2.29; O 96: -2.68 0.31 -0.79; Ga 51: -1.90 -0.71 -2.10; O 82: 0.74 -2.47 1.72; O 73: 2.04 -2.22 -0.92; O 131: -0.75 2.28 -2.25; Ga 23: 3.32 -0.68 -0.53; O 118: -2.65 -0.16 2.17; Zn 57: -0.38 2.86 2.08; Ga 34: 1.93 -1.32 2.69; O 136: 0.24 -0.58 3.51; O 157: -0.61 -0.60 -3.47; O 135: -1.63 -3.11 0.96; In 13: -1.50 -1.90 2.74; O 129: -2.23 2.48 1.56; O 142: 3.26 -1.00 1.38; O 163: 2.50 2.72 0.51; O 78: -0.04 3.87 0.42", "atoms": [{"line": "O 1s of atom 158", "is": "a hydroxyl's O", "neighbours_(and_how_many_O_each_metal_has)": "Ga at 1.88 Å (4 O), In at 2.21 Å (6 O); H at 1.000 Å", "from_the_defect_Å": 1.0, "in_the_perfect_film": "Ga at 1.81 Å (4 O), Zn at 2.04 Å (5 O), In at 2.11 Å (6 O)", "moved_from_there_Å": 0.28, "initial-state_shift_in_r²SCAN_eV": 1.04, "of_which_the_change_from_the_perfect_film_eV": 1.47, "shift_with_the_hole_eV": {"r²SCAN": 1.55, "LAK": 1.69, "HSE06": 1.59}}, {"line": "Zn 2p of atom 57", "is": "the most changed metal within 4 Å", "neighbours": "O at 1.86, 1.96, 1.97 and 2.11 Å; nearest metal Zn at 2.68 Å", "from_the_defect_Å": 3.55, "in_the_perfect_film": "O at 1.88, 2.00, 2.04, 2.06 and 2.36 Å; nearest metal Zn at 2.70 Å", "moved_from_there_Å": 0.29, "initial-state_shift_in_r²SCAN_eV": 0.49, "of_which_the_change_from_the_perfect_film_eV": 0.61, "shift_with_the_hole_eV": {"r²SCAN": 0.55, "LAK": 0.56, "HSE06": 0.57}}], "other_atoms_within_4_Å": {"columns": "the atom (and its neighbours), its distance from the defect in Å, its initial-state shift in r²SCAN, and the change in that from the perfect film, in eV", "rows": ["O 155 (Ga3) 1.65 0.36 0.45", "Ga 53 (4 O) 2.29 0.46 0.52", "In 14 (6 O) 2.61 0.03 0.34", "O 107 (InGa3) 2.64 0.47 0.07", "Ga 52 (5 O) 2.77 0.35 0.14", "Ga 32 (5 O) 2.77 0.42 0.16", "O 96 (Ga2Zn) 2.81 0.44 0.22", "Ga 51 (5 O) 2.92 0.27 0.21", "O 82 (In2Ga2) 3.10 0.06 0.00", "O 73 (InGa3) 3.15 0.18 0.04", "O 131 (InGaZn) 3.29 -0.01 0.14", "Ga 23 (5 O) 3.42 0.20 0.03", "O 118 (InGa2Zn) 3.43 0.92 0.22", "Ga 34 (5 O) 3.56 0.24 0.01", "O 136 (InGa2Zn) 3.56 0.53 0.05", "O 157 (Ga3Zn) 3.58 0.78 0.21", "O 135 (In2Ga2) 3.64 0.23 0.06", "In 13 (6 O) 3.66 0.75 0.06", "O 129 (GaZn3) 3.68 0.93 0.61", "O 142 (Ga3) 3.68 0.34 0.02", "O 163 (InGaZn) 3.73 -0.51 0.18", "O 78 (InZn3) 3.89 0.07 0.44"]}, "initial-state_shifts_in_r²SCAN_of_the_cell's_98_O_other_than_a_hydroxyl's": {"mean_change_from_the_perfect_film_of_the_14_within_4_Å_eV": 0.19, "greatest_eV": {"here": 0.93, "at_the_same_sites_in_the_perfect_film": 0.83}, "number_over_+0.8_eV": {"here": 4, "at_the_same_sites_in_the_perfect_film": 3}}, "rough_addition_to_the_shifts_beside_the_defect_if_it_were_alone,_with_no_background_or_free_carriers,_as_a_point_charge_in_the_film's_calculated_static_permittivity_eV": 0.21, "mean_seconds_for_one_hole_on_16_vCPUs,_with_the_last_two_starting_from_r²SCAN's_orbitals": {"the start in PBEsol": 269, "r²SCAN": 440, "LAK": 463, "HSE06": 2922}, "run_times": ["r²SCAN ground state, with core levels and field gradients, in VASP, 2 runs (171 to 172 atoms): 662 to 1,061 s each on 16 vCPUs (AMD EPYC).", "single points with a core hole in r²SCAN, then LAK, then HSE06, in VASP, 2 runs (172 atoms): 3,994 to 4,198 s each on 16 vCPUs (Intel Xeon).", "LAK ground state, with core levels and field gradients, in VASP (172 atoms): 853 s on 16 vCPUs (AMD EPYC).", "HSE06 ground state, with core levels and field gradients, in VASP (172 atoms): 4,123 s on 16 vCPUs (AMD EPYC)."]}